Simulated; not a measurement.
{"formula": "AgScTe2", "space_group": "P-42_1m", "property": "band gap", "method": {"name": "HSE06, without phonons or spin–orbit coupling, but for the values that name the coupling", "program": "dft", "known_error": "In our tests on 80 compounds of Cu or Ag, HSE06 missed the measured gap by 0.35 eV on average, and was usually too narrow."}, "notes": ["HSE06's band edges were sought on its k-mesh, at points where the ground state's bands lie at or near their edges, and where its own levels pointed to a narrower gap. So a place that symmetry doesn't fix is usually taken from those bands, and is only rough.", "The change that spin–orbit coupling makes to the gap is from HSE06 made self-consistent with it.", "Coordinates of k are in the reciprocal axes of the conventional cell."], "caution": "The crystal's structure or ground state is in some doubt; see the notes after the results.", "structure": {"cell": {"a": 6.884, "c": 4.455}, "sites": [["Ag", "2a", 0, 0, 0], ["Sc", "2c", 0, 0.5, 0.1934], ["Te", "4e", 0.2005, 0.7005, 0.7058]], "relaxed_in": "r²SCAN+rVV10", "starting_structure": "a calculated one, made by putting other elements into a structure from the Materials Project or the Crystallography Open Database and relaxing it with the learned potential PET-OMat"}, "values": {"band_gap_eV": 1.0, "gap_type": "indirect", "valence_top_at": "Γ", "conduction_bottom_at": "near k = (0, 0, 0.06)", "least_direct_gap_eV": 1.04, "least_direct_gap_at": "near k = (0, 0, 0.03)", "band_gap_with_spin_orbit_eV": 0.91, "least_direct_gap_with_spin_orbit_eV": 0.95}, "ground_state": {"method": "r²SCAN+rVV10", "program": "dft", "energy_above_hull_meV_per_atom": 18, "band_gap_eV": 0.55, "band_gap_with_spin_orbit_eV": 0.51, "magnetic_order": "none"}, "notes_on_the_results": {"notes": ["At their nearest, the two edges' k-points lie 0.08 Å⁻¹ apart.", "The remaining notes are on the crystal's structure and ground state.", "Another structure of this formula, one built by analogy with a form of AgScSe₂, in space group P-3m1, lies 14 meV per atom below the crystal."]}, "run_times": {"this_property": ["HSE06 single point with band energies, 2 runs (8 atoms): 12 s (16 k-points, bands at 2 k-points) and 41 s (64 k-points, bands at 3 k-points) on 16 vCPUs.", "HSE06 single point (8 atoms, 64 k-points): 33 s on 16 vCPUs (AMD EPYC).", "HSE06+SOC single point with band energies (8 atoms, 16 k-points, bands at 2 k-points): 2.4 min on 16 vCPUs (Intel Xeon).", "Together these used 61 vCPU-minutes."]}}